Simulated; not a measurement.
{"material": "amorphous Hf₄₄Si₃₅Ti₂₁ oxide", "family": "amorphous high-κ oxides", "design": {"base": "Hf", "second": "Si", "second_percent": 35, "third": "Ti", "third_percent": 21, "fourth": null, "fourth_percent": 0, "nitrogen": 0}, "nominal_atomic_percent": {"Hf": 14.67, "O": 66.67, "Si": 11.67, "Ti": 7.0}, "method": "One cell of this glass, which learned potentials quenched from the melt and DFT then relaxed. One cell's values scatter about the glass's. Springs kept the hot anions from pairing. So fast a quench leaves more disorder than a real glass has, and the composition may really crystallise or unmix. VASP then calculated the cells in r²SCAN+rVV10 at one k-point, without spin. A cell counts as relaxed if no force is over 0.15 eV/Å. A learned potential proposes how the ions follow a strain or a field, and directions in which it slides are pinned. That can leave one cell's modulus a fifth too high. The moduli are Voigt's averages, an upper bound. Neighbours are counted within 1.32 times the cation's usual distance to its three nearest anions, and their means are over the cations. The mean bond length averages each kind of bond's median. The formation energy is from the elements' crystals and molecules, whose runs had their own cutoff and k-meshes, with no correction. The electrons' responses are plain r²SCAN's. The spectrum is of independent electrons on a finer mesh, with the empty bands raised by HSE06's shift. Tauc's line is fitted where α is 30,000 to 200,000 per cm, and no gap is given where it ends well below the cells' lowest transitions. The index is at 633 nm, from ε∞ in a finite field, with that spectrum's dispersion.", "check_against_measurements": {"summary": "Against measurements on dense films and bulk glasses of oxides and oxynitrides, this method's mean error, and its root-mean-square error in a change, were: density 1% low and 5% (45 cases); Young's modulus 18% low and 21% (29 cases); index 1% high and 3% (34 cases); dielectric constant κ 3% low and 37% (76 cases); Tauc gap 13% low and 23% (31 cases, and 1 with no value). Over amorphous materials of all sorts, they were 1% high and 2% for 50 bond lengths, and 1% high and 13% for 53 coordination numbers. No formation energy or thermal conductivity was compared.", "properties": {"density": {"bar": "met", "least_change_taken_as_resolved": "12%"}, "Young's modulus": {"bar": "missed, with an error in a change of 21% (23% among films), against a bar of 11% and 64% for predicting no change", "least_change_taken_as_resolved": "26%"}, "refractive index": {"bar": "missed, with an error in a change of 4.1% among films, against a bar of 3.5% and 19% for predicting no change", "least_change_taken_as_resolved": "7%"}, "dielectric constant κ": {"bar": "missed, with an error in a change of 37% (45% among films), against a bar of 15% and 90% for predicting no change", "least_change_taken_as_resolved": "57%"}, "Tauc gap": {"bar": "missed, with an error in a change of 23%, against a bar of 9% and 39% for predicting no change", "least_change_taken_as_resolved": "26%"}, "mean bond length": {"bar": "missed, with an error in a change of 2.7% among films, against a bar of 2% and 22% for predicting no change", "least_change_taken_as_resolved": "4%"}, "mean coordination number": {"bar": "missed, with an error in a change of 13% (15% among films), against a bar of 10% and 69% for predicting no change", "least_change_taken_as_resolved": "17%"}}}, "atoms_in_the_cell": {"Hf": 15, "O": 68, "Si": 12, "Ti": 7}, "density_g_per_cm3": 5.54, "youngs_modulus_gpa": 86.932, "mean_coordination": 5.294, "mean_bond_length_angstrom": 1.938, "formation_energy_ev_per_atom": -3.322, "static_dielectric_constant": 11.075, "refractive_index": 1.894, "tauc_gap_ev": 4.66, "bulk_modulus_gpa": 70.109, "shear_modulus_gpa": 33.608, "electronic_dielectric_constant": 3.483, "hse06_gap_between_levels_at_gamma_ev": 4.576, "failures": [], "structure_from_the_learned_potential": {"cubic_cell_side_angstrom": 11.069, "positions_angstrom": {"Hf": [[6.725, 0.315, 5.814], [10.279, 0.02, 4.916], [1.259, 9.489, 6.912], [4.029, 2.453, 10.315], [6.599, 7.088, 1.45], [9.955, 7.197, 4.897], [3.375, 1.077, 5.139], [1.544, 1.332, 7.957], [3.59, 9.237, 1.154], [6.958, 10.708, 0.661], [8.247, 6.206, 7.7], [1.313, 1.207, 2.547], [4.308, 8.842, 6.222], [9.446, 9.276, 2.019], [2.701, 4.144, 2.66]], "O": [[0.4, 1.282, 0.491], [6.322, 3.174, 10.17], [1.699, 8.61, 11.017], [10.002, 3.724, 5.706], [10.313, 6.122, 0.972], [4.332, 4.127, 9.235], [6.033, 7.642, 3.207], [2.595, 2.564, 0.872], [0.779, 3.229, 2.41], [6.507, 9.105, 5.636], [3.161, 5.297, 6.34], [4.711, 10.607, 5.297], [2.001, 2.48, 9.623], [6.914, 3.776, 4.067], [2.63, 11.007, 6.778], [4.081, 5.006, 3.891], [3.895, 1.135, 8.766], [5.064, 6.975, 5.619], [0.307, 8.641, 8.508], [9.531, 4.589, 8.233], [3.794, 9.482, 10.17], [6.741, 5.17, 8.344], [2.193, 10.771, 1.296], [10.527, 5.672, 3.686], [2.733, 8.472, 2.793], [0.829, 6.354, 9.291], [5.172, 0.819, 10.916], [7.245, 2.247, 6.318], [1.661, 5.802, 2.151], [1.244, 10.898, 9.246], [7.546, 5.54, 2.185], [6.654, 9.94, 9.833], [5.812, 5.768, 10.703], [7.029, 3.039, 1.576], [10.35, 9.751, 0.316], [7.532, 10.761, 7.519], [9.411, 6.777, 9.414], [7.811, 8.529, 0.925], [3.892, 4.65, 0.986], [1.506, 4.216, 4.583], [5.249, 1.909, 5.011], [10.956, 10.422, 3.046], [8.273, 10.78, 2.126], [5.357, 9.923, 1.573], [0.882, 4.549, 7.156], [8.618, 8.226, 3.848], [5.536, 4.403, 6.055], [8.366, 0.11, 4.826], [2.855, 8.389, 7.809], [7.513, 8.039, 8.047], [11.066, 1.69, 4.19], [0.029, 7.875, 2.873], [10.248, 6.9, 6.98], [0.313, 3.944, 10.816], [5.275, 9.599, 7.882], [8.122, 6.462, 5.651], [8.684, 4.012, 10.842], [10.98, 8.986, 5.306], [2.513, 2.581, 6.407], [2.933, 2.134, 3.435], [2.063, 10.939, 4.073], [3.322, 6.493, 10.026], [0.123, 0.097, 6.689], [9.214, 3.537, 2.932], [4.547, 7.302, 1.055], [10.904, 2.335, 7.896], [2.411, 8.662, 5.358], [7.939, 1.268, 10.949]], "Si": [[10.737, 7.17, 8.531], [0.169, 6.31, 2.302], [4.217, 5.974, 0.171], [2.033, 4.166, 6.113], [6.281, 3.135, 5.393], [4.468, 5.437, 5.391], [7.693, 4.005, 2.696], [10.518, 3.746, 7.258], [1.185, 2.615, 11.043], [5.844, 4.597, 9.5], [6.912, 9.491, 8.271], [7.614, 2.797, 0.078]], "Ti": [[10.079, 5.113, 10.488], [4.774, 10.73, 9.464], [10.697, 3.566, 3.968], [1.484, 9.162, 3.753], [2.18, 7.75, 9.471], [0.869, 10.409, 10.954], [6.92, 7.687, 4.725]]}}, "structure_relaxed_by_dft": {"cubic_cell_side_angstrom": 10.997, "positions_angstrom": {"Hf": [[6.685, 0.253, 5.887], [10.178, 0.004, 4.89], [1.277, 9.455, 6.862], [3.973, 2.514, 10.313], [6.544, 7.01, 1.419], [9.901, 7.14, 4.859], [3.387, 1.053, 5.076], [1.599, 1.349, 7.904], [3.572, 9.168, 1.135], [6.913, 10.638, 0.695], [8.172, 6.178, 7.636], [1.272, 1.168, 2.53], [4.306, 8.827, 6.165], [9.397, 9.159, 1.976], [2.676, 4.082, 2.623]], "O": [[0.351, 1.238, 0.483], [6.209, 3.143, 10.155], [1.725, 8.544, 10.927], [9.91, 3.709, 5.703], [10.188, 6.156, 0.946], [4.284, 4.12, 9.115], [5.967, 7.705, 3.127], [2.516, 2.523, 0.909], [0.737, 3.194, 2.38], [6.513, 9.03, 5.603], [3.119, 5.31, 6.256], [4.695, 10.487, 5.113], [1.949, 2.502, 9.591], [7.01, 3.657, 4.203], [2.719, 10.921, 6.734], [4.092, 4.96, 3.817], [3.823, 1.207, 8.727], [5.034, 6.948, 5.538], [0.333, 8.584, 8.435], [9.502, 4.586, 8.262], [3.849, 9.409, 10.075], [6.754, 5.02, 8.246], [2.164, 10.676, 1.278], [10.46, 5.617, 3.64], [2.73, 8.382, 2.765], [0.818, 6.306, 9.243], [5.098, 0.861, 10.865], [7.111, 2.182, 6.53], [1.644, 5.731, 2.054], [1.298, 10.789, 9.141], [7.442, 5.511, 2.316], [6.634, 9.946, 9.768], [5.801, 5.731, 10.592], [6.89, 3.036, 1.64], [10.284, 9.627, 0.253], [7.805, 10.524, 7.426], [9.314, 6.797, 9.346], [7.733, 8.468, 0.89], [3.881, 4.532, 0.884], [1.488, 4.187, 4.526], [5.241, 1.874, 5.034], [10.871, 10.336, 3.02], [8.257, 10.683, 2.129], [5.29, 9.928, 1.603], [0.876, 4.526, 7.118], [8.582, 8.174, 3.787], [5.481, 4.385, 6.036], [8.267, 0.216, 4.795], [2.913, 8.372, 7.755], [7.263, 7.901, 8.064], [10.975, 1.669, 4.165], [0.051, 7.812, 2.856], [10.175, 6.85, 6.928], [0.224, 3.921, 10.781], [5.364, 9.848, 7.701], [8.073, 6.428, 5.594], [8.52, 4.053, 10.816], [10.893, 8.937, 5.289], [2.512, 2.574, 6.348], [2.91, 2.109, 3.4], [2.033, 10.854, 4.051], [3.325, 6.44, 9.898], [0.215, 0.154, 6.598], [9.167, 3.498, 2.844], [4.495, 7.214, 1.038], [10.843, 2.309, 7.895], [2.412, 8.598, 5.32], [7.885, 1.287, 10.937]], "Si": [[10.663, 7.126, 8.478], [0.16, 6.256, 2.25], [4.194, 5.903, 0.118], [2.016, 4.15, 6.06], [6.259, 3.079, 5.498], [4.442, 5.415, 5.326], [7.625, 3.954, 2.765], [10.448, 3.715, 7.256], [1.108, 2.599, 10.994], [5.805, 4.541, 9.393], [6.943, 9.456, 8.238], [7.502, 2.801, 0.144]], "Ti": [[9.941, 5.089, 10.403], [4.739, 10.749, 9.392], [10.606, 3.528, 3.944], [1.482, 9.087, 3.717], [2.188, 7.704, 9.374], [0.858, 10.326, 10.849], [6.871, 7.636, 4.635]]}}, "run_times": ["melt and quench on the learned potential PET-MAD-S 1.6 (with VASP's single points, to correct its pressure), 6 runs (96 to 102 atoms): 3,503 to 8,753 s each on 4 vCPUs (AMD EPYC, Intel Xeon).", "r²SCAN+rVV10 relaxation in VASP, 6 runs (96 to 102 atoms): 415 to 2,402 s each on 16 vCPUs (AMD EPYC, Intel Xeon).", "r²SCAN response to a field in VASP, 4 runs (102 atoms): 1,407 to 2,047 s each on 16 vCPUs (AMD EPYC).", "r²SCAN+rVV10 force constants in VASP, 4 runs (102 atoms): 532 to 1,478 s each on 16 vCPUs (AMD EPYC, Intel Xeon).", "r²SCAN+rVV10 elastic constants in VASP, 6 runs (96 to 102 atoms): 1,140 to 3,174 s each on 16 vCPUs (AMD EPYC, Intel Xeon).", "HSE06 levels in VASP, 4 runs (102 atoms): 186 to 270 s each on 16 vCPUs (AMD EPYC).", "r²SCAN optical spectrum in VASP, 4 runs (102 atoms): 571 to 1,959 s each on 16 vCPUs (AMD EPYC, Intel Xeon).", "r²SCAN response to a field in VASP (again, by damped steps, as the Born charges had missed their sum rule), 2 runs (102 atoms): 2,861 to 3,149 s each on 16 vCPUs (AMD EPYC)."]}